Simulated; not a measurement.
{"formula": "Mn7Fe(PO4)12", "space_group": "P1", "property": "magnetic ground state among collinear orders", "method": {"name": "r²SCAN+U (U = 1.7 eV on Mn and 2.5 eV on Fe)", "program": "dft", "known_error": "On oxides and halides with a U in our tests, it told rightly whether a magnet has a net moment or is an antiferromagnet in 158 of 184, missed measured ordered moments by 0.3 μB on average, and gave an order to 10 of 11 that really have none. Its competing phases and elements may have used any of our builds. Put on one zero, their energies agreed within 0.13 meV per atom in nine of ten, but about one magnetic run in fifty ended in another state."}, "notes": ["The moments are spins alone, and a site's is that within a sphere whose radius is about 0.4 of its atom's shortest bond.", "A label such as Mn1 counts that element's sites, in the structure's order.", "The polarisation is averaged over about 0.1 eV."], "caution": "Some of these results are doubtful; see the notes after them.", "values": {"magnetic_order": "ferrimagnetic", "kind_of_order_is_decided_in_this_method": false, "net_moment_μB_per_formula_unit": 9.0, "magnetisation_T": 0.13, "site_moments_μB": {"Mn1": 2.62, "Mn2": 2.53, "Mn3": -2.54, "Mn4": 2.52, "Mn5": 2.51, "Mn6": -2.45, "Mn7": 2.63, "Fe": 3.63, "O1": -0.04, "O4": -0.07, "O5": -0.1, "O7": -0.13, "O8": -0.08, "O9": -0.04, "O10": -0.08, "O11": -0.11, "O12": -0.07, "O13": -0.09, "O14": -0.1, "O15": -0.08, "O16": -0.1, "O17": -0.06, "O19": -0.1, "O20": -0.07, "O21": -0.06, "O22": -0.07, "O24": -0.08, "O25": -0.04, "O26": -0.03, "O27": -0.06, "O28": -0.07, "O29": -0.13, "O30": -0.06, "O31": -0.06, "O32": -0.04, "O33": -0.04, "O34": -0.13, "O36": -0.06, "O37": -0.11, "O38": -0.07, "O39": -0.07, "O40": -0.12, "O41": -0.07, "O42": -0.04, "O43": -0.1, "O44": -0.13, "O45": -0.12, "O46": -0.08, "O48": -0.08}, "spin_polarisation_at_fermi_level_percent": 99, "whole_band_gap_of_the_insulating_spin_eV": 2.22, "list_of_orders": [{"order": "parallel spins", "energy_meV_per_magnetic_atom": 0}, {"order": "spins opposed in none of the Mn2–Mn7 pairs at 4.54 Å, all of the Mn3–Mn5 pairs at 4.55 Å, all of the Mn1–Mn6 pairs at 4.56 Å, all of the Mn1–Mn3 pairs at 4.77 Å and all of the Fe–Mn5 pairs at 5.03 Å", "energy_meV_per_magnetic_atom": 1.0}, {"order": "spins opposed in none of the Mn2–Mn7 pairs at 4.54 Å, none of the Mn3–Mn5 pairs at 4.55 Å, all of the Mn1–Mn6 pairs at 4.56 Å, all of the Mn1–Mn3 pairs at 4.77 Å and none of the Fe–Mn5 pairs at 5.03 Å", "energy_meV_per_magnetic_atom": 1.1}, {"order": "the ground state's order (spins opposed in none of the Mn2–Mn7 pairs at 4.54 Å, all of the Mn3–Mn5 pairs at 4.55 Å, all of the Mn1–Mn6 pairs at 4.56 Å, all of the Mn1–Mn3 pairs at 4.77 Å and none of the Fe–Mn5 pairs at 5.03 Å)", "energy_meV_per_magnetic_atom": 1.4}, {"order": "spins opposed in all of the Mn2–Mn7 pairs at 4.54 Å, all of the Mn3–Mn5 pairs at 4.55 Å, all of the Mn1–Mn6 pairs at 4.56 Å, all of the Mn1–Mn3 pairs at 4.77 Å and none of the Fe–Mn5 pairs at 5.03 Å", "energy_meV_per_magnetic_atom": 4.4}, {"order": "Fe opposed to Mn (spins opposed in none of the Mn2–Mn7 pairs at 4.54 Å, none of the Mn3–Mn5 pairs at 4.55 Å, none of the Mn1–Mn6 pairs at 4.56 Å, none of the Mn1–Mn3 pairs at 4.77 Å and all of the Fe–Mn5 pairs at 5.03 Å)", "energy_meV_per_magnetic_atom": 17.1}]}, "structure": {"cell": {"a": 8.374, "b": 8.116, "c": 11.435, "alpha": 90.96, "beta": 90.15, "gamma": 90.07}, "sites": [["Mn", "1a", 0, 0, 0], ["Mn", "1a", -0.0015, 0.5009, 0.2676], ["Mn", "1a", 0.058, 0.5052, 0.7693], ["Mn", "1a", 0.0565, 1.0012, 0.5024], ["Mn", "1a", 0.4985, 0.502, 1.0027], ["Mn", "1a", 0.5552, 0.0043, 0.766], ["Mn", "1a", 0.5592, 0.4979, 0.5001], ["Fe", "1a", 0.4991, 1.0029, 0.2684], ["P", "1a", 0.1417, 0.8595, 0.2362], ["P", "1a", 0.1437, 0.3618, 0.0292], ["P", "1a", 0.2757, 0.2866, 0.378], ["P", "1a", 0.2796, 0.7875, 0.8763], ["P", "1a", 0.4106, 0.3593, 0.7363], ["P", "1a", 0.4117, 0.8607, 0.5291], ["P", "1a", 0.6466, 0.1473, 0.0322], ["P", "1a", 0.6442, 0.6378, 0.2426], ["P", "1a", 0.7773, 0.7167, 0.8937], ["P", "1a", 0.7793, 0.2173, 0.3955], ["P", "1a", 0.9135, 0.1411, 0.7405], ["P", "1a", 0.9108, 0.6453, 0.5328], ["O", "1a", 0.0467, 0.98, 0.1611], ["O", "1a", 0.028, 0.3785, 0.1312], ["O", "1a", 0.0285, 0.1233, 0.6387], ["O", "1a", 0.0045, 0.5241, 0.6089], ["O", "1a", 0.0895, 0.4732, 0.9291], ["O", "1a", 0.1042, 0.8897, 0.364], ["O", "1a", 0.0975, 0.6824, 0.1981], ["O", "1a", 0.1476, 0.1795, -0.0098], ["O", "1a", 0.151, 0.1909, 0.4454], ["O", "1a", 0.2023, 0.6851, 0.776], ["O", "1a", 0.2002, 0.4402, 0.3243], ["O", "1a", 0.1573, 0.8429, 0.9685], ["O", "1a", 0.2288, 0.3732, 0.7185], ["O", "1a", 0.2455, 0.9147, 0.5694], ["O", "1a", 0.3242, 0.8654, 0.2181], ["O", "1a", 0.3093, 0.4191, 0.0691], ["O", "1a", 0.3995, 0.3422, 0.4685], ["O", "1a", 0.356, 0.9394, 0.8229], ["O", "1a", 0.3459, 0.1874, 0.2739], ["O", "1a", 0.4031, 0.6894, 0.9434], ["O", "1a", 0.4122, 0.68, 0.4882], ["O", "1a", 0.4522, 0.1818, 0.6986], ["O", "1a", 0.451, 0.3884, 0.8646], ["O", "1a", 0.4641, 0.9795, 0.4326], ["O", "1a", 0.5275, 0.6224, 0.1404], ["O", "1a", 0.5548, 0.022, 0.1052], ["O", "1a", 0.5066, 0.4797, 0.6616], ["O", "1a", 0.5296, 0.8789, 0.6309], ["O", "1a", 0.6002, 0.1181, 0.9046], ["O", "1a", 0.5926, 0.5211, 0.34], ["O", "1a", 0.6022, 0.3226, 0.0702], ["O", "1a", 0.6489, 0.8182, 0.2834], ["O", "1a", 0.7063, 0.3186, 0.497], ["O", "1a", 0.6556, 0.8216, 0.8295], ["O", "1a", 0.6984, 0.5654, 0.9456], ["O", "1a", 0.6588, 0.1654, 0.3006], ["O", "1a", 0.7453, 0.0893, 0.7018], ["O", "1a", 0.7289, 0.633, 0.5495], ["O", "1a", 0.8292, 0.1363, 0.0433], ["O", "1a", 0.81, 0.5829, 0.2001], ["O", "1a", 0.8982, 0.6604, 0.8017], ["O", "1a", 0.8562, 0.0637, 0.4457], ["O", "1a", 0.9048, 0.3128, 0.3265], ["O", "1a", 0.853, 0.8192, 0.9949], ["O", "1a", 0.912, 0.3238, 0.7801], ["O", "1a", 0.9541, 0.8221, 0.5703], ["O", "1a", 0.9527, 0.6145, 0.4052], ["O", "1a", 0.9677, 0.0289, 0.8395]], "relaxed_in": "r²SCAN+U (U = 1.7 eV on Mn and 2.5 eV on Fe)", "starting_structure": "a calculated one from the Materials Project"}, "ground_state": {"method": "r²SCAN+U", "program": "dft", "energy_above_hull_meV_per_atom": 97}, "notes_on_the_results": {"notes": ["By their coarse meshes of k-points, the list's energies can be several meV off.", "The crystal's relaxation moved far from the starting structure.", "The magnetic order is undecided, since the lowest states are too close to rank with confidence. One of them has a net moment of 15.0 μB per formula unit, and the values are for another. Spins are opposed in all of the Mn3–Mn5 pairs at 4.55 Å and in none of the Fe–Mn4 pairs at 4.58 Å.", "This is the lowest state found from 58 collinear starts. The list's distances and energies, per Mn or Fe atom, are from rougher runs with fewer k-points, on the structure relaxed from parallel spins. With the two compared states relaxed and with the full k-points, this state lies 1.3 meV per Mn or Fe atom below parallel spins. The list leaves out further states, from +1.2 up.", "The electrons with a U may settle in several states, and this is the lowest that a search found in this cell.", "The ground state's Fermi level lies about 0.5 eV below a gap of about 1.5 eV, with 5 holes between them for every 68 atoms. It is a half-metal, with its gap in the minority spin.", "The crystal comes out as a metal with its U, which suits insulators: a U favours moments, and an order of charges or orbitals that would open a gap can be missed."]}}